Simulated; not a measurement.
{"formula": "GaAl8", "space_group": "I4/mmm", "property": "orbital make-up of the electronic states", "method": {"name": "r²SCAN, with Löwdin's projections of the states", "program": "our DFT code", "known_error": "In our tests on 61 crystals, our DFT code and VASP agreed within 0.05 eV on a centre and 1 point on a share nine times in ten, but another choice of orbitals often changes a share by 10 to 60% of itself, and typically moves a centre by 0.1 eV, or by 0.3 for an early metal's d and 0.7 for a metal's p."}, "notes": ["Our DFT code projects the states on free atoms' orbitals, made orthogonal by Löwdin's method, and our own script averages over energy, so counts and shares are approximate.", "A shell's centre is the mean energy of the middle 80% of its filled states, over all its element's atoms, and its marks are the means around their 10% and 90% points. Its count includes its share of the bonds, so a formally empty shell has one too.", "Energies are from the Fermi level, and states are counted down to −17 eV. A shell may have gaps between its marks, so its centre is a mean and needn't be a level. Weight in a distant band can pull a mark far out, and the centre too.", "Densities of states are of both spins, and are converged to about 5%, except beside narrow peaks and in dips. Those at the Fermi level are averaged over about 0.1 eV, so beside a steep edge they take in its tail.", "The rest of the states lies in shells that aren't named, such as most elements' outer s, or in no orbital, as between the atoms."], "values": {"filled_shells": {"Ga 4s": {"electrons_per_atom": 1.2, "centre_eV": -5.81, "lower_mark_eV": -10.6, "upper_mark_eV": -1.0}, "Ga 4p": {"electrons_per_atom": 2.1, "centre_eV": -4.46, "lower_mark_eV": -9.1, "upper_mark_eV": -0.9}, "Al 3p": {"electrons_per_atom": 2.0, "centre_eV": -4.6, "lower_mark_eV": -9.3, "upper_mark_eV": -0.9}}, "states_at_the_fermi_level_per_eV_per_atom": 0.37, "mean_states_per_eV_per_atom_in_ranges_from_the_fermi_level": {"−1.5 to 0 eV": 0.35, "−0.3 to 0 eV": 0.33, "0 to 0.3 eV": 0.39, "0 to 1.5 eV": 0.38}, "shares_at_the_fermi_level_percent": {"Al 3p": 56, "Ga 4p": 8, "Ga 4s": 4, "the rest": 32}, "states_at_the_fermi_level_per_eV_per_atom_of_its_element": {"Ga 4s": 0.13, "Ga 4p": 0.26, "Al 3p": 0.24}}, "structure": {"cell": {"a": 8.53, "c": 3.961}, "sites": [["Ga", "2a", 0, 0, 0], ["Al", "8h", 0.3322, 0.3322, 0], ["Al", "8i", 0.3346, 0, 0]], "relaxed_in": "r²SCAN", "starting_structure": "a calculated one from the Alexandria database"}, "ground_state": {"method": "r²SCAN", "program": "our DFT code", "energy_above_hull_meV_per_atom": 26, "magnetic_order": "none"}, "notes_on_the_results": {"notes": ["Within 1.5 eV of the Fermi level the density of states, per eV and atom and averaged over about 0.1 eV, is highest (0.41) at +0.25 eV. Within 1.5 eV of the Fermi level it is lowest (0.32) at −0.10 eV."]}, "run_times": {"this_property": ["Our DFT code, r²SCAN single point with density of states (9 atoms, 10×10×10 k-mesh, 18×18×18 k-mesh for the density of states): 16 s on 16 vCPUs (AMD EPYC)."]}}